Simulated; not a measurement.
{"formula": "SrPd(SeO3)2", "space_group": "C2/c", "property": "spin–orbit splittings at the band edges", "method": {"name": "r²SCAN with spin–orbit coupling", "program": "dft", "known_error": "In our tests on 11 semiconductors with no atom heavier than tellurium, r²SCAN's split-off energies were typically 5% under the measured ones (in Carrier and Wei, arXiv:cond-mat/0403409), while its gaps are usually too narrow, and its spin splittings have had only one test against measurement (Sakano et al., arXiv:1205.3005)."}, "notes": ["The bands, and so the gap, were made self-consistent with spin–orbit coupling, with no atom moved.", "The crystal has an inversion, which with time reversal keeps every level twofold, so no band's spins are split.", "Coordinates of k are in the reciprocal axes of the conventional cell.", "The remaining notes are on the crystal's structure and ground state.", "In our tests on compounds of Rh, Ir, Pd, Pt or Au with oxygen or a halogen, the gap in r²SCAN was typically 30 to 50% narrower than HSE06's, which may itself be too wide."], "structure": {"cell": {"a": 8.161, "b": 5.187, "c": 15.038, "beta": 91.53}, "sites": [["Sr", "4e", 0, 0.0587, 0.25], ["Pd", "4a", 0, 0, 0], ["Se", "8f", 0.1423, 0.4924, 0.0946], ["O", "8f", 0.0484, 0.2122, 0.6099], ["O", "8f", 0.0325, 0.2977, 0.4147], ["O", "8f", 0.2005, 0.4278, 0.1993]], "relaxed_in": "r²SCAN", "starting_structure": "a guess, made by putting other elements into another crystal's structure, and relaxing or resizing it with learned potentials"}, "values": {"r²SCAN_gap_without_the_coupling_eV": 1.89, "r²SCAN_gap_with_the_coupling_eV": 1.88, "valence_top_at": "Γ", "conduction_bottom_at": "near k = (0.5, 0.5, −0.4)", "valence_spin_splitting_meV": 0, "valence_spin_splitting_coefficient_α_eV_Å": 0, "conduction_spin_splitting_meV": 0, "conduction_spin_splitting_coefficient_α_eV_Å": 0}, "ground_state": {"method": "r²SCAN", "program": "dft", "energy_above_hull_meV_per_atom": 0, "magnetic_order": "none"}, "notes_on_the_results": {"notes": ["Without the coupling, neither edge is a threefold level that lies clear of the other bands, so no split-off energy is given."]}, "run_times": {"this_property": ["r²SCAN+SOC single point with band energies (20 atoms, 30 k-points, with a search for the band edges over many further k-points): 65 s on 16 vCPUs (AMD EPYC)."]}}